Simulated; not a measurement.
{"formula": "Ba3ZnON2", "space_group": "P4/mmm", "property": "point defect", "of": {"defect": "Pm on Ba's site", "site": ["Ba", "2h", 0.5, 0.5, 0.2818]}, "method": {"name": "HSE06 supercell at one k-point, with the atoms held where r²SCAN left them after a search in PBEsol, and corrected for its size, with the 4f electrons of Pm held in the core, as many as Pm³⁺ has", "program": "VASP 6.6.1, with our DFT code for the band gap and the permittivities, and pydefect 0.10.1 for the correction", "known_error": "This sort of defect wasn't checked systematically, but donors' levels deeper than 0.1 eV were 0.3 eV from measured ones on average, and anion vacancies' 0.5 eV; any level at which the 4f shell of Pm gains or loses an electron is missing, and so is any charge that needs one."}, "notes": ["Charges from +1 to −1 were calculated, in a supercell of 56 atoms whose images lie 11.6 Å apart. There, at one mean-value k-point, away from Γ, VASP relaxed eleven defect structures with PBEsol, and then, with r²SCAN, the best at each charge that the defect held. A relaxation stops, often at its first step in the second functional, once it is predicted to gain under 4 meV more in the first or 8 meV in the second, and that gain is counted. One that runs out of steps may have up to 50 meV left. The size correction (after Kumagai and Oba) uses a static permittivity of 53 to 56 by axis. Of two sites it is on the one that is lowest at a charge of +1, by 0.45 eV in PBEsol. Its other charges were started only there, and on another site its levels may differ.", "Only the nearest neighbours are listed, so longer bonds may be left out.", "A shallow level's depth isn't the hybrid's own, since the model takes its mass and permittivity from the study in r²SCAN."], "caution": "Some of these results are doubtful; see the notes after them.", "values": {"host_band_gap_eV": 1.29, "stable_charges": [1, 0], "further_charges_may_be_stable": true, "transition_levels": [{"charges": "+1/0", "above_valence_band_eV": 1.29, "below_conduction_band_eV": 0.0, "kind": "shallow donor"}]}, "structure": {"cell": {"a": 4.107, "c": 9.167}, "sites": [["Ba", "1a", 0, 0, 0], ["Ba", "2h", 0.5, 0.5, 0.2818], ["Zn", "1b", 0, 0, 0.5], ["O", "1c", 0.5, 0.5, 0], ["N", "2g", 0, 0, 0.3011]], "relaxed_in": "r²SCAN", "starting_structure": "a calculated one from the Materials Project"}, "ground_state": {"method": "r²SCAN", "program": "our DFT code", "energy_above_hull_meV_per_atom": 9, "magnetic_order": "none"}, "notes_on_the_results": {"notes": ["VASP then ran HSE06 on two of the defect's structures and on the perfect cell, with the atoms held. Those are the states that were stable in r²SCAN or might become so, and the hybrid hasn't tested any other charge. The valence-band top is the perfect cell's highest level, moved by r²SCAN's step from its k-point to the true top, and the gap of 1.3 eV is HSE06's by our DFT code.", "As the Fermi level rises through the gap, the defect's charge goes from +1 to 0. (+1/0) is shallow: no deeper state of its electron was found, and a hydrogen-like model with a calculated band mass of 0.57 free-electron masses binds it by under 0.01 eV. No negative state was found to be stable in the gap.", "Counting from the valence-band top, the study from r²SCAN's energies, in the same gap, has (+1/0) shallow, under 0.01 eV from the conduction-band bottom by a hydrogen-like model.", "At a charge of +1, it has 1 O at 2.24 Å and 4 N at 2.59 Å, where Ba had 1 O at 2.58 Å and 4 N at 2.91 Å.", "In HSE06 some of the charge is in a band at a charge of 0, so that state is left out.", "The 4f electrons of Pm are held in the core, so any band edge, level or trapping that they would bring is left out. At a charge of −1 the extra electrons spread widely from each of the search's usual starting structures that settled in PBEsol, whose conduction band lies too low. So four distorted starting structures were relaxed again at a k-point where that band lies 0.27 eV higher. None gave a settled structure with those electrons localised in the gap. A DX centre isn't ruled out.", "These further numbers aren't settled. A state at a charge of 0 isn't counted, since some of the charge is in a band. If it is counted, then by HSE06's own states, at +1 and 0, (+1/0) lies 0.21 eV inside the conduction band. The energy of so spread an electron depends on the cell. At its one k-point, the perfect crystal's lowest empty level lies 0.33 eV above the conduction-band bottom, and the electron gains up to 0.11 eV by exchange with itself.", "The remaining notes are on the crystal's structure and ground state.", "At its size, the gap in r²SCAN is typically 20 to 40% too narrow, by our tests, and can be under half the real one."]}, "run_times": {"this_property": ["Our DFT code, r²SCAN single point (7 atoms, 64 k-points): 7 s on 4 vCPUs (Intel Xeon).", "Our DFT code, HSE06 single point with band energies (7 atoms, 147 k-points, bands at 2 k-points): 57 s on 16 vCPUs (Intel Xeon).", "Our DFT code, r²SCAN single point with band energies (7 atoms, 128 k-points, bands at 4 k-points): 9 s on 4 vCPUs (Intel Xeon).", "Our DFT code, r²SCAN DFPT Γ-point phonons, permittivity and Born charges with their ground state (7 atoms, 256 k-points, further k-points of its own for the field's response): 50 s on 16 vCPUs (AMD EPYC).", "Our DFT code, r²SCAN DFPT Γ-point phonons with their ground state (7 atoms, 968 k-points): 51 s on 16 vCPUs (AMD EPYC).", "pydefect, finite-size charge corrections, 11 runs: 1 to 3 s each on 4 vCPUs, summing to 21 s.", "Its runs, timed or not, include those on the perfect crystal, and the semilocal search for the defect's structures."]}}